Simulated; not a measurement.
{"formula": "CaFeIrSi2", "space_group": "I-4m2", "property": "magnetocrystalline anisotropy and orbital moments", "method": {"name": "r²SCAN with spin–orbit coupling, in the projected form, by second variation, summed by tetrahedra", "program": "dft", "known_error": "On 20 ferromagnetic metals in our tests, given their measured structures and orders, it had the measured easy direction for 16 and the anisotropy constant within a factor of two for 10, but another order can reverse its sign. r²SCAN has no unique form for spins that can tilt. On 60 random magnets with small cells, in the DFT code but with smearing, older PAW data and coarser k-meshes, the spin–orbit part in its multicollinear form, which we trust less, differed from the projected form's by a median of 21%, and had the other sign for 6. In the projected form, second variation came within 10% of self-consistent runs for 56 of the 58 of those that had both."}, "notes": ["In the calculated order, spins are opposed in half of the Fe–Fe pairs at 4.01 Å and in all at 5.67 Å. The real crystal's pattern can be another.", "With so heavy an element, second variation can be a third off a self-consistent result.", "The anisotropy is for 0 K, and includes the dipolar energy. We haven't tested the orbital moments against measurements.", "The remaining notes are on the crystal's structure and ground state.", "r²SCAN puts the magnetic metals Cr, Fe and Co too low in energy beside many of their compounds, so one that has been made can seem unstable, most of all where that element is among its competing phases.", "r²SCAN can give a metal moments that are too large, or that the real one lacks, and can choose the wrong order."], "caution": "The crystal's structure or ground state is in some doubt; see the notes after the results.", "structure": {"cell": {"a": 4.008, "c": 10.112}, "sites": [["Ca", "2a", 0, 0, 0], ["Fe", "2c", 0, 0.5, 0.25], ["Ir", "2d", 0, 0.5, 0.75], ["Si", "4e", 0, 0, 0.375]], "relaxed_in": "r²SCAN", "starting_structure": "a calculated one, made by putting other elements into a structure from the Materials Project or the Crystallography Open Database and relaxing it with the learned potential PET-OMat"}, "values": {"anisotropy_constant_MJ_per_m3": 2.32, "anisotropy_energy_meV_per_magnetic_atom": 1.2, "easy_axis": "b", "hard_axis": "[103]", "direction_is_clear_of_the_k_point_error": true, "orbital_moments_μB": {"spins along b": {"Fe": 0.101}, "spins along [1 0 −0.06]": {"Fe": 0.086}}}, "ground_state": {"method": "r²SCAN", "program": "dft", "energy_above_hull_meV_per_atom": 23, "magnetic_order": "antiferromagnetic"}, "notes_on_the_results": {"notes": ["Spin–orbit coupling is added to the collinear state by second variation. In r²SCAN the spin moments within atomic spheres are Fe ±2.15; Si ±0.05 and 0.00 μB.", "The easiest direction is b. Spins along [1 0 −0.06] cost 1.17 meV per magnetic atom more, and along [103], the hardest, 2.26. The barrier between the first two is K = 2.32 MJ/m³, to within about 0.13 from the k-points and how they are summed. The order has less symmetry than the crystal, and this is for the domain whose spins are reversed by the shortest step along a and kept by that along b.", "In meV per magnetic atom, the energy along [1 0 −0.06] less that along b is made of +1.15 from spin–orbit coupling in second variation with smearing, +0.01 from removing the smearing and +0.02 from the dipolar fields between the atoms (without a sample's shape). Half the change in each element's spin–orbit energy is Ca +0.00, Fe −0.12, Ir +1.26, Si −0.02. That splits what two elements cause together equally between them, and would add up to the first part if second order were exact.", "Orbital moments are means over a site's atoms, projected on orthogonalised (Löwdin) atomic orbitals, in second variation, and positive where parallel to the atom's spin.", "The dipolar part is summed over the spin density of the run without spin–orbit coupling. It leaves out each atom's field on itself, taking an atom to be all the points that lie nearest to it.", "In its projected form, r²SCAN sees the spin density only along the direction that is being tested, so a tilt of the spins away from that direction has no exchange field.", "The finest k-mesh has 2,304 points. The directions' energies are summed on it by tetrahedra, which have no smearing but converge more slowly with the k-mesh. The density, the spin and orbital moments and the elements' shares have a Gaussian smearing of 0.1 eV. The PAW data and the cutoff, of 627 eV, are the defaults of the DFT code.", "The remaining notes are on the crystal's structure and ground state.", "In its magnetic order, a distortion strains the crystal by up to 0.6% and shifts atoms by up to 0.02 Å, which is averaged out in the structure that is given."]}, "run_times": {"this_property": ["r²SCAN single point (10 atoms, 288 k-points, spin-polarised): 2.0 min on 4 vCPUs (Intel Xeon).", "NumPy and SciPy, dipolar sum over the spin density: 8 s on 4 vCPUs (Intel Xeon).", "r²SCAN single point with force-theorem magnetic anisotropy, continued from the converged state (10 atoms, 288 k-points, 2,304-point k-mesh for the non-self-consistent bands, spin-polarised): 28 min on 4 vCPUs (Intel Xeon).", "Together these used 2.0 vCPU-hours."]}}